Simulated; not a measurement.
{"formula": "Ba2Au3InSn4", "space_group": "P-4m2", "property": "relaxed structure and formation energy", "method": {"name": "r²SCAN", "program": "dft", "known_error": "On alloys and other crystals with few anions or none in our tests, it missed measured formation enthalpies by 0.05 eV per atom and volumes by 1.5% on average. Its competing phases and elements may have used any of our builds. Put on one zero, their energies agreed within 0.13 meV per atom in nine of ten, but about one magnetic run in fifty ended in another state."}, "notes": ["A learned potential took the relaxation's first steps, and DFT finished it. No distortion of lower symmetry was looked for, except any that an order of spins or orbitals brings, so the crystal may be unstable against one.", "The values with spin–orbit coupling rest on a further run, with no atom moved. All the others leave it out.", "The hull is built from a list of measured and predicted phases of these elements, in the same method. Most of those were relaxed by a learned potential and then loosely by DFT, which in a few left the potential's cell as it was.", "In our tests the cohesive energies of 22 transition metals missed by 0.4 eV per atom on average, and a compound carries its elements' errors in proportion.", "The states at the Fermi level are averaged over about 0.1 eV.", "A label such as Au1 counts that element's sites, in the structure's order.", "The formation energy is relative to bcc Ba, fcc Au, tetragonal In and grey Sn.", "Our list of phases has no other structure of this formula, so none was compared.", "r²SCAN puts grey tin, the reference for Sn, about 0.1 eV per atom too far below white tin, the metal (against the real difference in Mehl et al., arXiv:2010.07168). So a metal's formation energy can be about 0.1 eV too high for each Sn atom, as our fit to measured intermetallics also finds, with a wide scatter. That changes its energy above the hull only where elemental Sn is a competing phase."], "structure": {"cell": {"a": 4.816, "c": 11.661}, "sites": [["Ba", "2g", 0, 0.5, 0.2515], ["Au", "1a", 0, 0, 0], ["Au", "2g", 0, 0.5, 0.6272], ["In", "1b", 0.5, 0.5, 0], ["Sn", "1c", 0.5, 0.5, 0.5], ["Sn", "1d", 0, 0, 0.5], ["Sn", "2g", 0, 0.5, 0.8614]], "relaxed_in": "r²SCAN", "before_relaxation": {"source": "a calculated one from the Alexandria database", "space_group": "P-4m2", "cell": {"a": 4.871, "c": 11.73}, "sites": [["Ba", "2g", 0, 0.5, 0.2499], ["Au", "1a", 0, 0, 0], ["Au", "2g", 0, 0.5, 0.6278], ["In", "1b", 0.5, 0.5, 0], ["Sn", "1c", 0.5, 0.5, 0.5], ["Sn", "1d", 0, 0, 0.5], ["Sn", "2g", 0, 0.5, 0.8617]]}}, "values": {"formation_energy_eV_per_atom": -0.615, "energy_above_hull_meV_per_atom": 3, "cohesive_energy_eV_per_atom": 3.59, "band_gap_eV": 0.0, "states_at_fermi_level_per_eV_per_atom": 0.35, "unenhanced_sommerfeld_coefficient_mJ_per_K2_per_mol_of_atoms": 0.82, "density_g_per_cm3": 8.93, "volume_Å3_per_atom": 27.05, "magnetic_order": "none", "formation_energy_with_spin_orbit_eV_per_atom": -0.623, "band_gap_with_spin_orbit_eV": 0.0, "states_at_fermi_level_with_spin_orbit_per_eV_per_atom": 0.32, "dimensions_of_bonding": 3, "is_polar": false, "nearest_neighbours_Å": {"Au–Sn": 2.73, "In–Sn": 2.9, "Ba–Sn": 3.65}, "neighbours": {"Ba": "8 Sn (4 at 3.65 and 4 at 3.77 Å), 6 Au (4 at 3.69 and 2 at 3.79 Å) and 2 In at 3.79 Å", "Au1": "4 Sn at 2.90 Å, 4 In at 3.41 Å and 4 Ba at 3.79 Å", "Au2": "5 Sn (1 at 2.73 and 4 at 2.83 Å) and 4 Ba at 3.69 Å", "In": "4 Sn at 2.90 Å, 4 Au at 3.41 Å and 4 Ba at 3.79 Å", "Sn1 and Sn2": "4 Au at 2.83 Å, 4 Sn at 3.41 Å and 4 Ba at 3.77 Å [distorted cuboctahedron]", "Sn3": "3 Au (1 at 2.73 and 2 at 2.90 Å), 2 In at 2.90 Å and 4 Ba at 3.65 Å"}, "lowest_mixture_of_other_formulas": [{"formula": "BaAu2Sn2", "space_group": "P4/nmm", "share_of_atoms": 0.5, "formation_energy_eV_per_atom": -0.641}, {"formula": "BaAuSn3", "space_group": "I4mm", "share_of_atoms": 0.25, "formation_energy_eV_per_atom": -0.558, "structure_is_from": "the Materials Project"}, {"formula": "BaAuIn2Sn", "space_group": "I4mm", "share_of_atoms": 0.25, "formation_energy_eV_per_atom": -0.629, "structure_is_from": "OQMD"}], "energy_above_that_mixture_meV_per_atom": 3}, "notes_on_the_results": {"notes": ["No lower state came from starting with parallel spins."]}, "run_times": {"relaxation_and_ground_state": ["The learned potential PET-MAD, first guess at the structure, which DFT may not use (10 atoms): 16 s on 4 vCPUs (AMD EPYC).", "r²SCAN single point, 5 runs (10 atoms): from 13 s (150 k-points, light settings) to 26 s (150 k-points, spin-polarised, light settings) on 4 vCPUs (AMD EPYC), summing to 1.7 min.", "r²SCAN relaxation (10 atoms, 144 k-points, 4 steps): 12 s on 16 vCPUs (AMD EPYC).", "r²SCAN single point with band energies (10 atoms, 192 k-points, bands at 104 k-points): 20 s on 16 vCPUs (AMD EPYC).", "r²SCAN single point with density of states (10 atoms, 72 k-points, 576-point k-mesh for the density of states): 31 s on 4 vCPUs (AMD EPYC).", "r²SCAN+SOC single point with density of states (10 atoms, 72 k-points, 576-point k-mesh for the density of states): 36 s on 16 vCPUs (AMD EPYC).", "Together these used 28 vCPU-minutes."]}}